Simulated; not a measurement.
{"film": "hydrogenated amorphous carbon (a-C:H) with 36% H", "gas": "Cl₂", "method": "Plane-wave PAW DFT in VASP 6.6.1, at Γ, in fixed periodic cells with one neutral molecule or atom of the gas. The learned potential PET-MAD-S 1.6, with D3, proposed the sites and paths, and chose the optimiser's steps. Any structure here was then relaxed on r²SCAN+rVV10's own forces, with a cutoff of 400 eV and VASP's standard PAW datasets for most non-metals. Those settings also gave the vibrations, and leave multiple bonds such as N₂'s about 1% too long. Energies are single points at those structures, with more accurate datasets and a cutoff of 600 eV, in r²SCAN+rVV10, rev-vdW-DF2, PBE0-D3(BJ) and r²SCAN. The last lacks long-range dispersion, and any of them may prefer another site or path than the first's. Spin is assumed to be absent. Energies have no zero-point or thermal term, unless they say so.", "cells": "The film is modelled by 5 periodic cells, with no surface, which were chosen from 12 for a low energy and a wide gap. Each was built from chosen groups, with no dangling bond, by Wooten, Winer and Weaire's bond switching on our own rough springs, at a chosen 1.75 g/cm³, so its chemistry is assumed, and a deposited film has more defects. The learned potential PET-MAD-S 1.6 then relaxed each, with or without a brief anneal, and kept whichever of 20 or more local disturbances lowered it, and r²SCAN+rVV10 relaxed it to zero stress. This case tried 5 of them, with their atoms relaxed again in VASP.", "check_against_measurements": "This case has no verdict of its own. r²SCAN+rVV10's medians, with zero-point energy, were compared with measurements by marks that were set beforehand. For He, Ne, H₂, O₂, Ar and N₂ in plain, melt-quenched amorphous SiO₂ they're 0.07 eV from silica glass's heats of solution on average, and five bind too strongly. That passes the mark of 0.1 eV, but is 64% of their mean size, so it shows little more than that they're small. SiO₂ of ordinary density that was built by bond switching does the same.", "known_errors": "These are in r²SCAN+rVV10, with percentages of the values' mean size. A case's cells scatter by 0.12 eV (33%) on average, as a standard deviation, so a median of five is itself rough. In cells of 22 films, nearly all of light elements, eight k-points, relaxing at the final settings, or single points in a second code (our DFT code) each moved the value by at most 0.006 eV (under 2%) on average, as did eight copies of the cell with one molecule, in the learned potential. A harder search from another seed found a site more than 0.05 eV lower in 1 of 30 cells, by 0.38 eV (57% of that one).", "film_alone": {"atoms_in_a_cell": {"C": 96, "H": 54}, "density_g_per_cm3": 1.79, "median_gap_at_Γ_eV": {"r²SCAN+rVV10": 2.04, "rev-vdW-DF2": 1.89, "PBE0-D3(BJ)": 3.52, "r²SCAN": 2.05}}, "definitions": "A cell's energy of solution is that of moving one molecule or atom from the vacuum to the lowest site found in that cell, and is negative where it binds. The gas has to stay whole, with no new covalent bond, though it may bind to a metal's ion, and H₂O, NH₃, HF and H₂ to any cation. The potential relaxed it from dozens of starts in each cell, and r²SCAN+rVV10 from the lowest few of those. A real film also has rare sites that cells so small lack, which could hold the first of a gas more tightly. The gas's vibrations are harmonic, with the film held. One whose force constant is negative or under 0.05 eV/Å² is listed as soft, and is raised to that wherever it's used. The film's strain energy is that of its atoms as they stand, with the gas taken away, minus the relaxed film's. Two of the film's atoms count as bonded up to 0.33 Å beyond their covalent radii's sum, but not a metal to a metal, Si or Ge, nor two cations that only share an edge. A bond is listed as broken or made only if their distance also changes by more than 0.5 Å.", "cells_with_a_value": 5, "doubts": ["Some of these results are doubtful; see the notes after them."], "free_gas_in_r²SCAN+rVV10": {"bonds_Å": [1.98], "wavenumbers_per_cm": [560]}, "median_energy_of_solution_eV": {"r²SCAN+rVV10": 1.57, "rev-vdW-DF2": 1.62, "PBE0-D3(BJ)": 1.69, "r²SCAN": 2.14}, "methods_with_dispersion_agree": {"on_the_sign": true, "spread_eV": 0.12, "as_a_percent_of_r²SCAN+rVV10's": 8}, "r²SCAN+rVV10's_median_with_the_gas's_zero-point_energy_eV": 1.62, "by_cell": {"cell 1": {"energy_above_the_free_gas_eV": {"r²SCAN+rVV10": 1.57, "rev-vdW-DF2": 1.62, "PBE0-D3(BJ)": 1.73, "r²SCAN": 2.14}, "r²SCAN+rVV10": {"zero-point_energy_above_the_free_gas's_eV": 0.05, "gas's_wavenumbers_per_cm": [100, 130, 170, 210, 280, 420], "gas's_bonds_Å": [2.042], "nearest_contacts_Å": "Cl···H 2.44, Cl···C 2.47, Cl···C 2.50, Cl···C 2.52, Cl···H 2.53, Cl···H 2.53", "gas's_Bader_charge": -0.24, "from_its_centre_to_the_untouched_film's_nearest_atom_Å": 1.14, "film's_largest_move_Å": "H 1.86", "film's_strain_energy_eV": 1.14, "film's_bonds_changed": "none", "gas's_atoms_from_its_centre_Å": "Cl -0.46 -0.80 0.45; Cl 0.46 0.80 -0.45", "film's_atoms_within_4_Å_of_that_centre": "H -2.11 1.11 0.26; H -0.02 1.52 1.92; C 0.09 -1.15 -2.45; H 0.68 -0.27 -2.63; C 0.60 -2.25 -1.91; C 0.12 2.58 1.65; C -2.18 2.20 0.14; H -1.22 1.43 -2.50; H -0.62 -0.17 3.11; C -0.92 3.01 0.58; H 2.53 -1.43 -1.50; H 2.82 0.96 -1.38; H 0.69 -3.16 0.80; H 1.17 1.32 -2.86; C -0.38 -3.31 0.63; H 0.43 -2.10 2.64; C 0.82 2.96 -1.58; C -1.20 -2.88 1.60; C 2.04 -2.41 -1.57; C 1.62 2.80 1.48; C -1.24 -1.30 -3.13; C 2.06 2.80 -1.04; H 2.15 -2.87 -0.58; C -2.52 -0.70 -2.61; C -0.63 -2.32 2.87; H -2.82 -1.14 2.20; C -2.35 2.66 -1.28; C -0.31 3.69 -0.73; H 3.83 0.05 -0.04; C 0.64 2.27 -3.02; C -1.18 -1.02 3.52; C 2.39 3.00 0.39; C -0.81 1.86 -3.41"}}, "cell 2": {"energy_above_the_free_gas_eV": {"r²SCAN+rVV10": 1.59, "rev-vdW-DF2": 1.63, "PBE0-D3(BJ)": 1.69, "r²SCAN": 2.14}, "r²SCAN+rVV10": {"zero-point_energy_above_the_free_gas's_eV": 0.04, "gas's_wavenumbers_per_cm": [60, 130, 160, 170, 330, 390], "gas's_bonds_Å": [2.051], "nearest_contacts_Å": "Cl···H 2.01, Cl···H 2.18, Cl···H 2.21, Cl···H 2.28, Cl···C 2.38, Cl···H 2.52", "gas's_Bader_charge": -0.22, "from_its_centre_to_the_untouched_film's_nearest_atom_Å": 1.62, "film's_largest_move_Å": "H 0.77", "film's_strain_energy_eV": 0.77, "film's_bonds_changed": "none", "gas's_atoms_from_its_centre_Å": "Cl -0.06 0.26 0.99; Cl 0.06 -0.26 -0.99", "film's_atoms_within_4_Å_of_that_centre": "H -1.59 1.10 -0.53; H 2.28 0.29 0.05; H 1.70 -1.39 -1.28; H -0.94 -2.33 0.43; H -0.20 2.33 -1.50; C -1.99 1.57 -1.41; C 2.89 -0.59 0.28; C 2.42 -1.77 -0.59; H -1.42 1.35 2.35; H 1.24 1.92 -2.22; H 0.91 0.59 3.03; H -2.24 -0.39 -2.31; C -1.78 0.55 -2.67; C -0.44 0.04 -3.30; H -3.02 -0.21 1.39; C -0.93 -3.30 -0.08; C 1.74 -2.95 0.18; C 1.81 -1.72 2.37; C -1.15 2.83 -1.61; C 1.34 -2.75 1.63; H -2.06 -1.08 2.58; C 2.89 -0.80 1.82; H 2.70 0.19 2.26; H 0.75 2.33 2.60; H -0.92 -1.98 -2.94; C -0.23 -1.31 -3.43; H -2.51 -2.40 -1.31; C 0.51 -3.69 -0.47; C -2.82 -0.30 2.47; C 0.56 -0.15 3.72; C -2.25 1.02 2.98; H -3.78 0.78 -0.54; H 3.91 -0.33 -0.02; C -3.46 1.72 -1.03"}}, "cell 3": {"energy_above_the_free_gas_eV": {"r²SCAN+rVV10": 1.48, "rev-vdW-DF2": 1.6, "PBE0-D3(BJ)": 1.42, "r²SCAN": 2.03}, "r²SCAN+rVV10": {"zero-point_energy_above_the_free_gas's_eV": 0.05, "gas's_wavenumbers_per_cm": [70, 140, 160, 200, 240, 500], "gas's_bonds_Å": [1.98], "nearest_contacts_Å": "Cl···H 2.18, Cl···H 2.34, Cl···H 2.35, Cl···H 2.43, Cl···H 2.44, Cl···H 2.45", "gas's_Bader_charge": -0.04, "from_its_centre_to_the_untouched_film's_nearest_atom_Å": 1.5, "film's_largest_move_Å": "H 1.14", "film's_strain_energy_eV": 0.77, "film's_bonds_changed": "none", "gas's_atoms_from_its_centre_Å": "Cl 0.35 -0.54 -0.75; Cl -0.35 0.54 0.75", "film's_atoms_within_4_Å_of_that_centre": "H 1.48 1.33 -0.83; H 0.72 -1.41 1.47; H -1.98 1.18 -1.19; H -1.74 -1.47 -1.26; H 2.69 0.09 -0.40; H 0.64 2.65 -0.02; C -2.39 -1.42 -0.41; C 1.29 2.40 -0.85; H -1.30 -0.70 2.61; C 1.72 -1.68 1.81; H 1.67 0.38 2.47; H -0.83 -1.17 -2.81; C -3.21 -0.35 -0.37; C -2.15 -2.35 0.67; C 2.65 -1.86 0.60; H -2.49 0.50 2.16; H -1.38 3.04 -0.31; C 3.31 -0.56 0.21; C -3.02 0.85 -1.28; H 1.43 -1.82 -2.55; C 2.41 -0.44 2.44; C -1.02 -0.27 -3.38; C 0.64 2.75 -2.16; C -1.14 -3.30 0.78; C -2.28 -0.30 2.89; H -1.06 -2.89 -2.05; H 2.69 1.30 -2.30; C -0.38 -3.86 -0.34; C 3.57 0.08 1.57; H -3.91 -0.23 0.46; H 0.63 -0.28 3.93"}}, "cell 4": {"energy_above_the_free_gas_eV": {"r²SCAN+rVV10": 0.64, "rev-vdW-DF2": 0.73, "PBE0-D3(BJ)": 0.78, "r²SCAN": 1.18}, "r²SCAN+rVV10": {"zero-point_energy_above_the_free_gas's_eV": 0.05, "gas's_wavenumbers_per_cm": [130, 150, 170, 210, 260, 380], "gas's_bonds_Å": [2.072], "nearest_contacts_Å": "Cl···H 2.06, Cl···H 2.24, Cl···H 2.39, Cl···C 2.42, Cl···H 2.43, Cl···H 2.44", "gas's_Bader_charge": -0.25, "from_its_centre_to_the_untouched_film's_nearest_atom_Å": 2.29, "film's_largest_move_Å": "H 0.44", "film's_strain_energy_eV": 0.42, "film's_bonds_changed": "none", "gas's_atoms_from_its_centre_Å": "Cl -0.52 -0.36 0.82; Cl 0.51 0.36 -0.82", "film's_atoms_within_4_Å_of_that_centre": "H -1.27 -1.29 -1.44; H 2.24 -0.87 0.37; H -1.93 0.66 -1.44; H -2.55 -0.23 -0.10; H -0.15 1.73 1.93; H 1.22 -2.04 1.16; H -0.95 2.47 -0.23; H 1.28 -1.92 -1.47; H 1.19 2.37 0.72; C 2.09 -1.95 0.52; C -2.82 0.54 -0.82; H 1.97 0.46 -2.28; C -1.85 2.47 0.38; H 0.40 0.18 3.08; C 1.79 -2.62 -0.81; C -1.92 -2.03 -1.90; C -2.92 1.73 0.08; C -1.42 -0.84 3.01; H 0.96 1.84 -2.77; H -1.55 -3.16 -0.12; H -1.20 -1.89 2.84; C -0.65 2.41 2.62; C -2.55 -0.22 2.59; C 1.97 1.43 -2.81; C -0.48 0.07 3.73; H 1.32 -1.86 3.08; C 1.64 3.36 0.89; H -3.28 -0.70 1.96; C -1.59 -3.39 -1.19; H -1.66 -2.05 -2.96; C -1.86 3.02 1.79; H 3.31 2.22 0.32"}}, "cell 5": {"energy_above_the_free_gas_eV": {"r²SCAN+rVV10": 4.22, "rev-vdW-DF2": 4.28, "PBE0-D3(BJ)": 4.1, "r²SCAN": 4.78}, "r²SCAN+rVV10": {"zero-point_energy_above_the_free_gas's_eV": 0.07, "gas's_wavenumbers_per_cm": [140, 190, 220, 240, 360, 500], "gas's_bonds_Å": [1.978], "nearest_contacts_Å": "Cl···H 1.93, Cl···H 2.04, Cl···H 2.07, Cl···H 2.13, Cl···H 2.14, Cl···H 2.20", "gas's_Bader_charge": -0.1, "from_its_centre_to_the_untouched_film's_nearest_atom_Å": 1.66, "film's_largest_move_Å": "H 0.99", "film's_strain_energy_eV": 1.56, "film's_bonds_changed": "none", "gas's_atoms_from_its_centre_Å": "Cl 0.02 -0.08 -0.99; Cl -0.02 0.08 0.99", "film's_atoms_within_4_Å_of_that_centre": "H 1.69 -0.78 -0.31; H -0.56 1.79 -0.41; H -1.99 0.19 -0.35; H -1.15 -1.83 -0.34; H 1.51 2.11 0.23; C 2.00 -1.78 -0.29; C -0.44 -2.63 -0.42; H 2.23 0.04 -1.60; C 0.90 -2.61 0.38; C -0.70 2.52 -1.18; H 0.77 -2.42 1.45; H 0.30 1.36 -2.63; C -2.87 0.78 -0.54; H 0.49 0.09 2.99; H -0.04 -1.05 -2.89; H -2.34 -1.76 1.02; H -1.47 -0.12 -2.82; H -0.40 1.62 2.75; C -0.63 1.89 -2.59; H -2.32 2.08 1.17; H 3.28 0.39 0.74; H 1.67 0.87 -2.86; C 1.69 3.05 -0.29; C 0.44 1.16 3.27; C 3.23 0.25 -1.34; C -2.82 2.12 0.20; C -1.77 0.92 -2.95; H 2.04 2.13 2.01; C -0.08 -3.06 -1.87; H -0.97 -3.49 -0.02; C 0.52 3.44 -1.09; C 0.30 -2.07 -3.03; C 2.23 -2.47 -1.71; C -2.95 1.17 -2.08; C 3.42 -1.63 0.28; C 3.80 -0.18 -0.05; C -2.15 3.04 -0.86; C 1.72 1.87 3.00; H -3.81 -0.39 0.97"}}}, "notes_on_the_results": {"doubts": ["The gas broke up or bonded to the film in 360 of the learned potential's 384 relaxations to a site, and in r²SCAN+rVV10's runs at 1 of 6 sites. Those runs are left out. Many starts force it into tight places, so that share isn't a likelihood. Such a reaction could hold it more tightly, or carry it through in another form."]}, "run_times": ["r²SCAN+rVV10 relaxation and vibrations of the free gas, in VASP (2 atoms): 328 s on 16 vCPUs (AMD EPYC).", "single points in r²SCAN+rVV10, then rev-vdW-DF2, then r²SCAN, then PBE0-D3(BJ), in VASP, 11 runs (2 to 152 atoms): 321 to 1,454 s each on 16 vCPUs (AMD EPYC, Intel Xeon).", "r²SCAN+rVV10 relaxation of the film alone, in VASP, 9 runs (150 atoms): 154 to 418 s each on 16 vCPUs (AMD EPYC, Intel Xeon).", "the search for sites and paths with the learned potential PET-MAD-S 1.6, 5 runs (152 atoms): 441 to 721 s each on 16 vCPUs (AMD EPYC, Intel Xeon).", "r²SCAN+rVV10 relaxation of the gas at a site, in VASP, 6 runs (152 atoms): 202 to 682 s each on 16 vCPUs (AMD EPYC, Intel Xeon).", "single points in r²SCAN+rVV10, in VASP, 5 runs (150 atoms): 167 to 274 s each on 16 vCPUs (AMD EPYC, Intel Xeon).", "r²SCAN+rVV10 vibrations of the gas in the held film, in VASP, 5 runs (152 atoms): 704 to 1,092 s each on 16 vCPUs (AMD EPYC, Intel Xeon)."]}